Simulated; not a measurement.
{"formula": "KGdO2", "space_group": "R-3m", "property": "magnetocrystalline anisotropy and orbital moments", "method": {"name": "r²SCAN with spin–orbit coupling, in the projected form, by second variation, and then self-consistently", "program": "dft", "known_error": "On insulators of Gd and Eu in our tests, the results that passed our checks missed the measured anisotropy by up to 0.4 meV for each such atom. r²SCAN has no unique form for spins that can tilt. On 60 random magnets with small cells, in the DFT code but with older PAW data and coarser k-meshes, the spin–orbit part in its multicollinear form, which we trust less, differed from the projected form's by a median of 21%, and had the other sign for 6."}, "notes": ["These values belong to the calculated collinear order, which may well not be the real one, and another order would have others.", "A half-filled f shell has next to no orbital moment, so its own anisotropy is small. In our tests on gadolinium and on compounds of it and of europium, the results that passed our checks missed the measured anisotropy by up to 0.4 meV for each such atom in insulators, in r²SCAN, and by up to 1.8 in metals, in PBEsol.", "The anisotropy is for 0 K, and includes the dipolar energy. We haven't tested the orbital moments against measurements.", "The remaining notes are on the crystal's structure and ground state.", "The gap in r²SCAN is typically 20 to 30% too narrow, by our tests.", "r²SCAN can choose the wrong magnetic order, or give one to a crystal that really has none."], "structure": {"cell": {"a": 3.517, "c": 18.623}, "sites": [["K", "3a", 0, 0, 0], ["Gd", "3b", 0, 0, 0.5], ["O", "6c", 0, 0, 0.2296]], "relaxed_in": "r²SCAN", "starting_structure": "a calculated one from the Materials Project"}, "values": {"anisotropy_constant_MJ_per_m3": 0.058, "anisotropy_energy_meV_per_magnetic_atom": 0.024, "easy_axis": "a", "hard_axis": "[0.50 1 −0.01]", "direction_is_clear_of_the_known_error": false, "orbital_moments_μB": {"spins along a": {"Gd": 0.016}, "spins along [0.16 0.32 1]": {"Gd": 0.018}}}, "ground_state": {"method": "r²SCAN", "program": "dft", "energy_above_hull_meV_per_atom": 0, "magnetic_order": "antiferromagnetic"}, "notes_on_the_results": {"notes": ["In the calculated order, spins are opposed in 2/3 of the Gd–Gd pairs at 3.52 Å. The real crystal's pattern can be another.", "Spin–orbit coupling is added to the collinear state by second variation, and then self-consistently. In r²SCAN the spin moments within atomic spheres are Gd ±6.86 μB. Without spin–orbit coupling, and on a rough k-mesh, the gap is about 4.2 eV. With the coupling, the narrowest in the self-consistent runs is 4.16 eV.", "The easiest direction comes out as a. Spins along [0.16 0.32 1] cost 0.0241 meV per magnetic atom more, and along [0.50 1 −0.01], the hardest, 0.3304. The barrier between the first two is K = 0.058 MJ/m³. K is less than semilocal functionals can miss by for half-filled f shells, so which direction is easier isn't settled. The order has less symmetry than the crystal, and this is for the domain whose spins are reversed by the shortest step along [110] and kept by that along a.", "In meV per magnetic atom, the energy along [0.16 0.32 1] less that along a is made of −0.051 from spin–orbit coupling in second variation, +0.008 from making it self-consistent and +0.067 from the dipolar fields between the atoms (without a sample's shape). Half the change in each element's spin–orbit energy is K +0.000, Gd −0.016, O −0.008. That splits what two elements cause together equally between them, and would add up to the first part if second order were exact. Here the shares add up to −0.024, which is far from it, so they are at best a rough guide to which element causes the anisotropy.", "Orbital moments are means over a site's atoms, projected on orthogonalised (Löwdin) atomic orbitals, in second variation, and positive where parallel to the atom's spin.", "The dipolar part is summed over the spin density of the run without spin–orbit coupling. It leaves out each atom's field on itself, taking an atom to be all the points that lie nearest to it. With touching spheres as the atoms, it would be +0.065 meV per magnetic atom, in place of +0.067.", "In its projected form, r²SCAN sees the spin density only along the direction that is being tested, so a tilt of the spins away from that direction has no exchange field.", "The finest k-mesh has 640 points, with a smearing of 0.05 eV. The directions are compared by their free energies at that smearing. The PAW data and the cutoff, of 594 eV, are the defaults of the DFT code."]}, "run_times": {"this_property": ["r²SCAN single point (8 atoms, 80 k-points, spin-polarised): 50 s on 8 vCPUs (Intel Xeon).", "NumPy and SciPy, dipolar sum over the spin density: 15 s on 8 vCPUs (Intel Xeon).", "r²SCAN single point with force-theorem magnetic anisotropy, continued from the converged state, 2 runs (8 atoms, 80 k-points, spin-polarised): 19 s and 73 s (640-point k-mesh for the non-self-consistent bands) on 8 vCPUs (Intel Xeon).", "r²SCAN+SOC single point, 4 runs (8 atoms, 640 k-points, non-collinear): 90 s to 2.2 min each on 8 vCPUs (Intel Xeon), summing to 7.4 min.", "Together these used 80 vCPU-minutes."]}}